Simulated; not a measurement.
{"formula": "Y4Pd3Cu", "space_group": "Pmm2", "property": "optical response and colour of a metal", "method": {"name": "r²SCAN", "program": "dft", "known_error": "In our tests on 21 metals, its reflectance near 633 nm missed the measured one by 4 percentage points in the median, but by 19 to 28 in copper, TiN and AuAl₂, and in an earlier test by 38 in VN."}, "notes": ["The spectrum is that of independent particles, without local fields or spin–orbit coupling. The free electrons' damping isn't calculated, but taken as 0.1 eV. The transitions between bands are smeared by 0.1 eV, and their lifetimes, which would smooth peaks and dips, are left out.", "A reflectance is a flat surface's at normal incidence, and the colour is that of its mirror reflection in daylight. They and ε are means over polarisations. The film is free-standing and has that mean ε, and the sunlight is AM1.5G. The sphere is far smaller than the wavelength, and a value for a range is a mean over photon energy.", "The lowest plasmon is taken as the first energy at which ε₁ rises through zero with an ε₂ under 2, or under 5 if that zero is sharp. The strongest peak of energy loss can lie far higher. Over 8 eV ε₁ often grazes zero, so the plasmon can be many eV wide, and another zero could have counted. Its energy hasn't been tested against measurement."], "values": {"unscreened_plasma_energy_of_free_electrons_eV": 4.11, "least_unscreened_plasma_energy_over_polarisations_eV": 3.05, "polarisation_of_plasmon_and_onset": "along b", "lowest_plasmon_eV": 11.72, "interband_onset_eV": null, "reflectance_percent": {"450 nm": 43, "550 nm": 52, "633 nm": 53, "650 nm": 53}, "permittivity_at_633_nm": {"ε1": -3.2, "ε2": 14}, "interband_ε2": {"0.5 eV": 46, "0.75 eV": 44, "1 eV": 32, "1.25 eV": 25, "1.5 eV": 17, "2 eV": 14, "3 eV": 8.0, "5 eV": 6.5}, "plasmonic_quality_−ε1/ε2_at_633_nm": 0.22, "colour_CIELAB": {"L*": 77, "a*": -2, "b*": 9, "C*": 9}, "sunlight_absorbed_by_an_opaque_piece_percent": 41, "daylight_through_a_10_nm_film_percent": 34, "width_of_hyperbolic_range_eV": 0.0, "absorption_of_a_small_sphere_in_water_um2_per_um3": {"400 to 700 nm": 24, "700 to 1350 nm": 6.9}, "mean_interband_ε2_from_800_to_2500_nm": 32}, "structure": {"cell": {"a": 3.746, "b": 4.522, "c": 10.474}, "sites": [["Y", "1a", 0, 0, 0], ["Y", "1b", 0, 0.5, 0.2755], ["Y", "1c", 0.5, 0, 0.4995], ["Y", "1d", 0.5, 0.5, 0.7751], ["Pd", "1a", 0, 0, 0.7238], ["Pd", "1b", 0, 0.5, 0.5518], ["Pd", "1c", 0.5, 0, 0.2139], ["Cu", "1d", 0.5, 0.5, 0.061]], "relaxed_in": "r²SCAN", "starting_structure": "a calculated one from the Alexandria database"}, "ground_state": {"method": "r²SCAN", "program": "dft", "energy_above_hull_meV_per_atom": 1, "magnetic_order": "none"}, "notes_on_the_results": {"notes": ["The free electrons' plasma energy is 4.11 eV (4.2 along a, 4.9 along b and 3.1 along c). The plasmon is given for light polarised along b, where the crystal conducts best. That polarisation's ε₁ first rises through zero at 2.43 eV, but with an ε₂ of 6.7 that is too damped to count as a plasmon. The lowest zero that is sharp, or has little loss, is the plasmon at 11.72 eV.", "For light polarised along b, the ε₂ of the transitions between bands is already over 1 at 0.3 eV, the lowest energy that is looked at, so no onset is given. A clear window, in which it stays under 1 just above the plasmon, is looked for only where the plasmon lies under 5 eV.", "At 633 nm, depending on the polarisation, it reflects 56% along a, 50% along b and 53% along c, a contrast of 6 points.", "The absorption of a small sphere of it in water has no strong, clear peak between 0.5 and 5 eV, but rises to 78 μm² per μm³ by 5 eV. The sphere's plasmon needs ε₁ near −3.5 and a small ε₂.", "From 2.44 eV to 3.52 eV, ε₁ is negative for one polarisation and positive for another, and that is the widest of several such stretches. But to count as hyperbolic it has to be larger in size than ε₂ in both, and no such range is 0.05 eV wide. Within that stretch it comes nearest at 2.86 eV, where ε is −2.6 + 7.9i along a, 2.6 + 8.2i along b and −1.8 + 8.1i along c."]}, "run_times": {"this_property": ["r²SCAN single point with independent-particle optics (8 atoms, 336 k-points, 86 empty bands): 48 min on 4 vCPUs (AMD EPYC)."]}}